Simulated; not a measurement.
{"formula": "La5Ge3S", "space_group": "P6_3/mcm", "property": "electric field gradients and quadrupole couplings", "method": {"name": "r²SCAN", "program": "dft", "known_error": "In our tests on 74 crystals, none a known magnet or with a U, 83 quadrupole couplings lay typically 10% from the measured ones, but small ones can be far off, and in four salts with nearly degenerate d orbitals Fe's Mössbauer splittings were mostly 1.6 to 3 times too large."}, "notes": ["The gradients are for atoms at rest. Vzz is the tensor's principal value of largest size. A coupling is the size of eQVzz/h, for the isotope's tabulated quadrupole moment Q (Stone, IAEA, INDC(NDS)-0833, 2021). A site's number counts its element's sites in the structure's order.", "The gradients are those of the magnetic state, whose order, uneven filling of the orbitals or slight distortion can give a site a gradient or an asymmetry that the structure's symmetry forbids. Where it makes a site's atoms differ, the largest is given. An NQR line leaves out the hyperfine field of that order, which would split it."], "caution": "Some of these results are doubtful; see the notes after them.", "values": {"sites": {"La1": {"Vzz_1e21_V_per_m2": 1.76, "asymmetry": 0.0, "Vzz_axis": "along c (towards a neighbouring La)", "isotope": "139La", "quadrupole_coupling_size_MHz": 8.77, "highest_NQR_line_MHz": 1.88}, "La2": {"Vzz_1e21_V_per_m2": 8.95, "asymmetry": 0.55, "Vzz_axis": "along c", "isotope": "139La", "quadrupole_coupling_size_MHz": 44.6, "highest_NQR_line_MHz": 9.25}, "Ge": {"Vzz_1e21_V_per_m2": 7.11, "asymmetry": 0.06, "isotope": "73Ge", "quadrupole_coupling_size_MHz": 33.7, "highest_NQR_line_MHz": 5.62}, "S": {"Vzz_1e21_V_per_m2": -0.45, "asymmetry": 0.0, "isotope": "33S", "quadrupole_coupling_size_MHz": 0.759, "highest_NQR_line_MHz": 0.379}}}, "structure": {"cell": {"a": 9.146, "c": 7.073}, "sites": [["La", "4d", "1/3", "2/3", 0], ["La", "6g", 0.2523, 0, 0.25], ["Ge", "6g", 0.605, 0, 0.25], ["S", "2b", 0, 0, 0]], "relaxed_in": "r²SCAN", "starting_structure": "a guess, made by putting other elements into another crystal's structure, and relaxing or resizing it with learned potentials"}, "ground_state": {"method": "r²SCAN", "program": "dft", "energy_above_hull_meV_per_atom": 56, "magnetic_order": "ferromagnetic"}, "notes_on_the_results": {"notes": ["At Ge and S, a coarser mesh of k-points may change the gradient by up to a quarter, or by 0.04 × 10²¹ V/m² where it is small.", "The remaining notes are on the crystal's structure and ground state.", "DFT often gives a metal weak moments that the real one lacks, so this one's may not be real."]}, "run_times": {"this_property": ["r²SCAN single point with electric field gradients, 2 runs (18 atoms, spin-polarised): 30 s (252 k-points) and 56 s (441 k-points) on 16 vCPUs (AMD EPYC)."]}}